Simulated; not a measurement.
{"subject": "Diffusion of Li along the coincidence interface of Cu(111) with Si-terminated 3C-SiC(111)", "series": ["Solutes and the host's own atoms diffusing along the coincidence interface of Cu(111) with Si-terminated 3C-SiC(111), in which the moving element changes", "Diffusion of Li along interfaces of Cu (fcc), in which the liner or cap changes"], "method": "Plane-wave PAW r²SCAN, at a cutoff of 450 eV, with no spin–orbit coupling, zero-point energy, tunnelling or entropy. The periodic cell has 163 sites and one defect, 9.1 Å from its images. Its size is fixed, as are the atoms at its second interface, 14.4 Å away through the Cu and 10.3 Å on the other side. The perfect crystal's cell has 108 sites, and meshes that are about as dense. A learned potential proposed the defect's forms and the hops between them, some of several atoms at once, from 4.5 Å into the Cu, where heights are negative, to 1.0 Å beyond the interface. The guest wasn't tried on the sites of the SiC or inside that, where it may lie lower. An optimiser of ours then relaxed on r²SCAN's forces the forms that might be lowest, and the forms and saddles of the lowest routes, aiming at 0.03 eV/Å, on 6 k-points and with a Gaussian smearing of 0.25 eV. Those runs had no spin. It passed by those of the host's hops that the potential, corrected by the case's DFT results, put about 0.3 eV or more under their route's top. Hops in which atoms pass from site to site in a ring round the cell were left out. Each relaxed hop was traced from end to end, in steps that move no atom by more than about 1 Å, so a short one may have no points but its ends and its top. No frequencies were calculated. Each energy is a single point on 34 k-points, with a search for lower electronic states, extrapolated from a smearing of 0.15 eV. There the program solves a few k-points and interpolates to the rest, and the search's trials take a coarser mesh. The other methods are such single points on r²SCAN's deciding structures, on 34 k-points, scaled to their own volume of Cu: PBEsol (390 eV, lengths × 0.9964) and RPBE (390 eV, lengths × 1.0269). Lengths, charges and moments are r²SCAN's. A route is a chain of hops that carries Li on without end, at least partly along the named direction, and its migration barrier is its highest point over that defect's lowest form. A guest and its vacancy or extra atom travel together, within about half the cell's width, so routes on which they part are left out. Each activation energy counts from the lowest state in its own cell, so where the interface binds the mover it can have a higher one than the crystal and still carry more. An activation energy adds the cost of forming that defect from the lowest state of Li in the same cell, with the host's atoms taken from or given to the perfect crystal.", "known_errors": "In random cases without a gap, a second search, twice as hard and on another potential, changed the easiest direction's value by 0.03 eV on average (2% of the mean value), and by over 0.1 eV in 4 of 32, and the other direction's by 0.02 eV on average (1% of the mean value), and by over 0.1 eV in 3 of 32. In tests, mostly of metals' grain boundaries, a new search in a cell of about twice the area changed the easiest direction's value by 0.15 eV on average (8% of the mean value), and by over 0.1 eV in 7 of 12, and the other direction's by 0.13 eV on average (6% of the mean value), and by over 0.1 eV in 3 of 11. One ordered boundary or interface at 0 K isn't a real one, which is more disordered and has many routes.", "lab_check": "This sort missed its lab check, of activation energies along wires' interfaces. Differences between liners or caps were off by 0.39 eV, or 128% of their measured size. Real liners and caps are often amorphous, and ours are crystals.", "clean_interface": {"method": "r²SCAN", "surface_cells_of_wire_and_partner": [13, 9], "angle_between_their_shortest_lattice_vectors_deg": 13.9, "wire_strain_percent": 0, "partner_principal_strains_percent": [-1.4, -1.4], "wire_thickness_A": 14.4, "partner_thickness_A": 10.3, "wire_atoms_in_a_full_layer": 13, "wire_atoms_added_at_the_interface": 0, "wires_outer_layers": [{"atoms": 13, "spacing_from_the_partners_first_layer_A": 2.2}], "pairs_across_the_interface": {"Cu-C": {"shortest_A": 2.81}, "Cu-Si": {"shortest_A": 2.33, "within_2.92_A": {"pairs_per_nm2": 26.4, "mean_A": 2.55}}}, "work_of_separation_J_m2": 3.3, "work_of_parting_one_layer_within_the_wire_J_m2": 2.95, "found_by": "learned potentials' searches over translations and the number of the wire's atoms, with the lowest forms relaxed in r²SCAN. The orientation and termination were chosen, and the interface was kept sharp."}, "in_the_perfect_crystal": [{"defect": "Li on a site", "searched": {"PET-MAD": {"starts": 5, "forms": 1}, "r²SCAN": {"forms": 1}}, "forms": [{"form": "A", "Li": {"neighbours_A": {"Cu": [2.54, 2.54, 2.54, 2.54, 2.54, 2.54, 2.54, 2.54, 2.54, 2.54, 2.54, 2.54]}, "next_atom_beyond_those_A": 3.56, "Voronoi_volume_A3": 11.6, "from_the_nearest_Cu_site_A": 0.0, "Bader_charge_e": 0.84}, "over_the_lowest_form_eV": {"r²SCAN": 0.0}}], "lowest_form_over_the_lowest_state_of_Li_here_eV": {"r²SCAN": 0.0, "PBEsol": 0.0, "RPBE": 0.0}}, {"defect": "Li in place of Cu, with one Cu vacancy", "searched": {"PET-MAD": {"starts": 20, "forms": 9, "paths": 26}, "r²SCAN": {"forms": 9, "paths": 2, "further_tops_looked_at": 8}}, "forms": [{"form": "A", "Li": {"neighbours_A": {"Cu": [2.5, 2.5, 2.5, 2.5, 2.53, 2.53, 2.59, 2.59, 2.59, 2.59, 2.65]}, "next_atom_beyond_those_A": 3.43, "Voronoi_volume_A3": 12.8, "from_the_nearest_Cu_site_A": 0.14, "Bader_charge_e": 0.84}, "emptiest_Cu_site_before_it_was_emptied": {"neighbours_A": {"Cu": [2.53, 2.53, 2.53, 2.53, 2.53, 2.53, 2.53, 2.53, 2.53, 2.53, 2.53, 2.53]}, "next_atom_beyond_those_A": 3.58, "Voronoi_volume_A3": 11.4}, "nearest_atom_to_that_site_now_A": 2.39, "Li_to_that_A": 2.39, "over_the_lowest_form_eV": {"r²SCAN": 0.0}}, {"form": "B", "Li": {"neighbours_A": {"Cu": [2.53, 2.53, 2.53, 2.53, 2.54, 2.54, 2.54, 2.54, 2.54, 2.54, 2.55, 2.56]}, "next_atom_beyond_those_A": 3.55, "Voronoi_volume_A3": 11.6, "from_the_nearest_Cu_site_A": 0.02, "Bader_charge_e": 0.84}, "emptiest_Cu_site_before_it_was_emptied": {"neighbours_A": {"Cu": [2.53, 2.53, 2.53, 2.53, 2.53, 2.53, 2.53, 2.53, 2.53, 2.53, 2.53, 2.53]}, "next_atom_beyond_those_A": 3.58, "Voronoi_volume_A3": 11.4}, "nearest_atom_to_that_site_now_A": 2.48, "Li_to_that_A": 5.04, "over_the_lowest_form_eV": {"r²SCAN": 0.02}}, {"form": "C", "Li": {"neighbours_A": {"Cu": [2.54, 2.54, 2.54, 2.54, 2.54, 2.54, 2.54, 2.54, 2.54, 2.54, 2.54, 2.54]}, "next_atom_beyond_those_A": 3.56, "Voronoi_volume_A3": 11.6, "from_the_nearest_Cu_site_A": 0.01, "Bader_charge_e": 0.84}, "emptiest_Cu_site_before_it_was_emptied": {"neighbours_A": {"Cu": [2.53, 2.53, 2.53, 2.53, 2.53, 2.53, 2.53, 2.53, 2.53, 2.53, 2.53, 2.53]}, "next_atom_beyond_those_A": 3.58, "Voronoi_volume_A3": 11.4}, "nearest_atom_to_that_site_now_A": 2.5, "Li_to_that_A": 6.19, "over_the_lowest_form_eV": {"r²SCAN": 0.04}}, {"form": "D", "Li": {"neighbours_A": {"Cu": [2.53, 2.53, 2.54, 2.54, 2.54, 2.54, 2.54, 2.54, 2.54, 2.55, 2.55, 2.55]}, "next_atom_beyond_those_A": 3.55, "Voronoi_volume_A3": 11.6, "from_the_nearest_Cu_site_A": 0.01, "Bader_charge_e": 0.84}, "emptiest_Cu_site_before_it_was_emptied": {"neighbours_A": {"Cu": [2.53, 2.53, 2.53, 2.53, 2.53, 2.53, 2.53, 2.53, 2.53, 2.53, 2.53, 2.53]}, "next_atom_beyond_those_A": 3.58, "Voronoi_volume_A3": 11.4}, "nearest_atom_to_that_site_now_A": 2.49, "Li_to_that_A": 4.37, "over_the_lowest_form_eV": {"r²SCAN": 0.04}}], "lowest_form_over_the_lowest_state_of_Li_here_eV": {"r²SCAN": 1.12, "PBEsol": 1.21, "RPBE": 0.97}, "main_hops": [{"hop": 1, "between_forms": ["A", "A"], "atoms_that_move_A": [["Li", 2.26]], "Li_at_the_top": {"neighbours_A": {"Cu": [2.33, 2.33, 2.33, 2.33, 2.76, 2.76, 2.77, 2.77]}, "next_atom_beyond_those_A": 3.29, "Voronoi_volume_A3": 14.5, "Bader_charge_e": 0.85}, "top_over_its_two_ends_eV": {"r²SCAN": [0.29, 0.29]}, "top_over_the_lowest_form_eV": {"r²SCAN": 0.29}}, {"hop": 2, "between_forms": ["A", "D"], "atoms_that_move_A": [["Cu", 2.46]], "Cu_at_the_top": {"neighbours_A": {"Cu": [2.33, 2.33, 2.33, 2.34, 2.7, 2.73, 2.73, 2.74]}, "next_atom_beyond_those_A": 3.2, "Voronoi_volume_A3": 14.3, "Bader_charge_e": 0.06}, "top_over_its_two_ends_eV": {"r²SCAN": [0.77, 0.73]}, "top_over_the_lowest_form_eV": {"r²SCAN": 0.77}}], "lowest_route_in_any_direction": {"hops_in_a_repeat": 7, "repeat_A": 2.53, "highest_hop": 2, "migration_barrier_eV": {"r²SCAN": 0.77, "PBEsol": 0.78, "RPBE": 0.66}}}, {"defect": "Li as an interstitial, or on a site beside an interstitial Cu atom", "not_calculated": "The learned potential put this defect's forms, and any routes that it found, over 1 eV above another's."}], "at_the_interface": [{"defect": "Li on a site", "searched": {"PET-MAD": {"starts": 26, "forms": 10}, "r²SCAN": {"forms": 6}}, "forms": [{"form": "A", "Li": {"height_A": -0.91, "neighbours_A": {"Cu": [2.48, 2.49, 2.53, 2.54, 2.58, 2.66, 2.68, 2.68, 2.72], "Si": [2.59, 2.65, 2.85], "C": [2.61]}, "next_atom_beyond_those_A": 3.65, "Voronoi_volume_A3": 12.5, "from_the_nearest_Cu_site_A": 0.21, "Bader_charge_e": 0.85}, "over_the_lowest_form_eV": {"r²SCAN": 0.0}}], "lowest_form_over_the_lowest_state_of_Li_here_eV": {"r²SCAN": 0.0, "PBEsol": 0.0, "RPBE": 0.0}}, {"defect": "Li in place of Cu, with one Cu vacancy", "searched": {"PET-MAD": {"starts": 240, "forms": 211, "paths": 459}, "r²SCAN": {"forms": 16, "paths": 14, "further_tops_looked_at": 13}}, "forms": [{"form": "A", "Li": {"height_A": -0.88, "neighbours_A": {"Cu": [2.45, 2.47, 2.58, 2.65, 2.68, 2.76, 2.78, 2.82], "C": [2.54], "Si": [2.61, 2.61, 2.79]}, "next_atom_beyond_those_A": 3.5, "Voronoi_volume_A3": 14.2, "from_the_nearest_Cu_site_A": 0.3, "Bader_charge_e": 0.85}, "emptiest_Cu_site_before_it_was_emptied": {"height_A": -1.07, "neighbours_A": {"Cu": [2.47, 2.51, 2.51, 2.54, 2.55, 2.56, 2.57, 2.57, 2.58], "Si": [2.6, 2.74]}, "next_atom_beyond_those_A": 3.11, "Voronoi_volume_A3": 12.4}, "nearest_atom_to_that_site_now_A": 2.32, "Li_to_that_A": 2.32, "over_the_lowest_form_eV": {"r²SCAN": 0.0}}, {"form": "B", "Li": {"height_A": -0.9, "neighbours_A": {"Cu": [2.48, 2.5, 2.57, 2.57, 2.62, 2.68, 2.68, 2.68, 2.73], "Si": [2.58, 2.66, 2.84], "C": [2.6]}, "next_atom_beyond_those_A": 3.64, "Voronoi_volume_A3": 12.6, "from_the_nearest_Cu_site_A": 0.22, "Bader_charge_e": 0.85}, "emptiest_Cu_site_before_it_was_emptied": {"height_A": -1.07, "neighbours_A": {"Cu": [2.47, 2.51, 2.51, 2.54, 2.55, 2.56, 2.57, 2.57, 2.58], "Si": [2.6, 2.74]}, "next_atom_beyond_those_A": 3.11, "Voronoi_volume_A3": 12.4}, "nearest_atom_to_that_site_now_A": 2.34, "Li_to_that_A": 4.58, "over_the_lowest_form_eV": {"r²SCAN": 0.05}}, {"form": "C", "Li": {"height_A": -0.9, "neighbours_A": {"Cu": [2.49, 2.53, 2.56, 2.56, 2.59, 2.66, 2.67, 2.67, 2.74], "C": [2.6], "Si": [2.61, 2.62, 2.84]}, "next_atom_beyond_those_A": 3.63, "Voronoi_volume_A3": 12.6, "from_the_nearest_Cu_site_A": 0.24, "Bader_charge_e": 0.85}, "emptiest_Cu_site_before_it_was_emptied": {"height_A": -1.07, "neighbours_A": {"Cu": [2.47, 2.51, 2.51, 2.54, 2.55, 2.56, 2.57, 2.57, 2.58], "Si": [2.6, 2.74]}, "next_atom_beyond_those_A": 3.11, "Voronoi_volume_A3": 12.4}, "nearest_atom_to_that_site_now_A": 2.38, "Li_to_that_A": 4.22, "over_the_lowest_form_eV": {"r²SCAN": 0.09}}, {"form": "D", "Li": {"height_A": -0.87, "neighbours_A": {"Cu": [2.5, 2.54, 2.58, 2.58, 2.67, 2.68, 2.72, 2.74], "C": [2.54], "Si": [2.57, 2.65, 2.78]}, "next_atom_beyond_those_A": 3.67, "Voronoi_volume_A3": 13.9, "from_the_nearest_Cu_site_A": 0.29, "Bader_charge_e": 0.85}, "emptiest_Cu_site_before_it_was_emptied": {"height_A": -1.0, "neighbours_A": {"Cu": [2.47, 2.52, 2.52, 2.54, 2.56, 2.58, 2.6, 2.62, 2.62], "Si": [2.57, 2.69, 3.07], "C": [2.81]}, "next_atom_beyond_those_A": 3.63, "Voronoi_volume_A3": 12.4}, "nearest_atom_to_that_site_now_A": 2.35, "Li_to_that_A": 2.5, "over_the_lowest_form_eV": {"r²SCAN": 0.15}}, {"form": "E", "Li": {"height_A": -0.91, "neighbours_A": {"Cu": [2.5, 2.5, 2.5, 2.6, 2.65, 2.67, 2.68, 2.71], "Si": [2.57, 2.65, 2.9], "C": [2.64]}, "next_atom_beyond_those_A": 3.63, "Voronoi_volume_A3": 13.6, "from_the_nearest_Cu_site_A": 0.16, "Bader_charge_e": 0.85}, "emptiest_Cu_site_before_it_was_emptied": {"height_A": -1.0, "neighbours_A": {"Cu": [2.47, 2.52, 2.52, 2.54, 2.56, 2.58, 2.6, 2.62, 2.62], "Si": [2.57, 2.69, 3.07], "C": [2.81]}, "next_atom_beyond_those_A": 3.63, "Voronoi_volume_A3": 12.4}, "nearest_atom_to_that_site_now_A": 2.32, "Li_to_that_A": 2.64, "over_the_lowest_form_eV": {"r²SCAN": 0.23}}, {"form": "F", "Li": {"height_A": -1.07, "neighbours_A": {"Cu": [2.44, 2.47, 2.52, 2.58, 2.59, 2.64, 2.67, 2.68], "Si": [2.69, 2.78, 2.95]}, "next_atom_beyond_those_A": 3.17, "Voronoi_volume_A3": 14.2, "from_the_nearest_Cu_site_A": 0.29, "Bader_charge_e": 0.85}, "emptiest_Cu_site_before_it_was_emptied": {"height_A": -1.0, "neighbours_A": {"Cu": [2.47, 2.52, 2.52, 2.54, 2.56, 2.58, 2.6, 2.62, 2.62], "Si": [2.57, 2.69, 3.07], "C": [2.81]}, "next_atom_beyond_those_A": 3.63, "Voronoi_volume_A3": 12.4}, "nearest_atom_to_that_site_now_A": 2.27, "Li_to_that_A": 2.27, "over_the_lowest_form_eV": {"r²SCAN": 0.24}}, {"form": "G", "Li": {"height_A": -1.1, "neighbours_A": {"Cu": [2.48, 2.48, 2.5, 2.53, 2.54, 2.58, 2.63, 2.72], "Si": [2.62, 2.89, 2.99]}, "next_atom_beyond_those_A": 3.19, "Voronoi_volume_A3": 13.8, "from_the_nearest_Cu_site_A": 0.23, "Bader_charge_e": 0.85}, "emptiest_Cu_site_before_it_was_emptied": {"height_A": -1.16, "neighbours_A": {"Si": [2.39], "Cu": [2.47, 2.49, 2.52, 2.52, 2.53, 2.54, 2.54, 2.55, 2.57]}, "next_atom_beyond_those_A": 3.22, "Voronoi_volume_A3": 12.3}, "nearest_atom_to_that_site_now_A": 2.32, "Li_to_that_A": 2.33, "over_the_lowest_form_eV": {"r²SCAN": 0.35}}], "lowest_form_over_the_lowest_state_of_Li_here_eV": {"r²SCAN": 0.89, "PBEsol": 1.02, "RPBE": 0.82}, "main_hops": [{"hop": 1, "between_forms": ["E", "D"], "atoms_that_move_A": [["Li", 2.62]], "Li_at_the_top": {"height_A": -1.14, "neighbours_A": {"Cu": [2.31, 2.34, 2.36, 2.77, 2.79], "Si": [2.5]}, "next_atom_beyond_those_A": 3.1, "Voronoi_volume_A3": 15.9, "Bader_charge_e": 0.85}, "top_over_its_two_ends_eV": {"r²SCAN": [0.44, 0.52]}, "top_over_the_lowest_form_eV": {"r²SCAN": 0.67}}, {"hop": 2, "between_forms": ["one that isn't listed", "one that isn't listed"], "atoms_that_move_A": [["Cu", 2.59]], "Cu_at_the_top": {"height_A": -1.04, "neighbours_A": {"Cu": [2.3, 2.35, 2.39], "Si": [2.39]}, "next_atom_beyond_those_A": 2.7, "Voronoi_volume_A3": 15.0, "Bader_charge_e": 0.01}, "top_over_the_lowest_form_eV": {"r²SCAN": 0.85}}, {"hop": 3, "between_forms": ["one that isn't listed", "one that isn't listed"], "atoms_that_move_A": [["Cu", 2.17]], "Cu_at_the_top": {"height_A": -1.13, "neighbours_A": {"Cu": [2.31, 2.37, 2.65, 2.71], "Li": [2.34], "Si": [2.34]}, "next_atom_beyond_those_A": 3.08, "Voronoi_volume_A3": 15.5, "Bader_charge_e": -0.15}, "top_over_the_lowest_form_eV": {"r²SCAN": 0.87}}, {"hop": 4, "between_forms": ["one that isn't listed", "one that isn't listed"], "atoms_that_move_A": [["Cu", 2.38]], "Cu_at_the_top": {"height_A": -1.13, "neighbours_A": {"Cu": [2.32, 2.34, 2.39], "Si": [2.33]}, "next_atom_beyond_those_A": 2.63, "Voronoi_volume_A3": 15.1, "Bader_charge_e": -0.07}, "top_over_the_lowest_form_eV": {"r²SCAN": 0.88}}, {"hop": 5, "between_forms": ["F", "G"], "atoms_that_move_A": [["Cu", 2.3]], "Cu_at_the_top": {"height_A": -1.2, "neighbours_A": {"Cu": [2.3, 2.35, 2.56, 2.65], "Si": [2.32], "Li": [2.37]}, "next_atom_beyond_those_A": 3.13, "Voronoi_volume_A3": 15.2, "Bader_charge_e": -0.2}, "top_over_its_two_ends_eV": {"r²SCAN": [0.68, 0.56]}, "top_over_the_lowest_form_eV": {"r²SCAN": 0.91}}], "lowest_route_along_[-101]": {"hops_in_a_repeat": 26, "repeat_A": {"[-101]": 2.53, "[1-21]": 8.76}, "highest_hop": 5, "migration_barrier_eV": {"r²SCAN": 0.91, "PBEsol": 0.98, "RPBE": 0.73}}, "lowest_route_along_[1-21]": {"hops_in_a_repeat": 26, "repeat_A": {"[-101]": 2.53, "[1-21]": 8.76}, "highest_hop": 5, "migration_barrier_eV": {"r²SCAN": 0.91, "PBEsol": 0.98, "RPBE": 0.73}}}, {"defect": "Li as an interstitial, or on a site beside an interstitial Cu atom", "searched": {"PET-MAD": {"starts": 235, "forms": 71, "paths": 1018}, "r²SCAN": {"forms": 7, "paths": 7, "further_tops_looked_at": 20}}, "forms": [{"form": "A", "Li": {"height_A": -0.18, "neighbours_A": {"C": [1.91], "Cu": [2.03, 2.12, 2.13], "Si": [2.23, 2.26, 2.27]}, "next_atom_beyond_those_A": 2.89, "Voronoi_volume_A3": 9.6, "from_the_nearest_Cu_site_A": 1.43, "Bader_charge_e": 0.79}, "over_the_lowest_form_eV": {"r²SCAN": 0.0}}, {"form": "B", "Li": {"height_A": -1.61, "neighbours_A": {"Cu": [2.06, 2.17, 2.27, 2.32, 2.38, 2.4, 2.49]}, "next_atom_beyond_those_A": 2.68, "Voronoi_volume_A3": 10.8, "from_the_nearest_Cu_site_A": 0.68, "Bader_charge_e": 0.81}, "Cu_atom_farthest_off_a_site": {"height_A": -0.21, "neighbours_A": {"C": [2.04], "Li": [2.06], "Cu": [2.22, 2.36, 2.42], "Si": [2.24, 2.28, 2.35]}, "next_atom_beyond_those_A": 3.12, "Voronoi_volume_A3": 10.2, "from_the_nearest_Cu_site_A": 1.42}, "Li_to_that_A": 2.06, "host_atoms_well_off_their_sites": 1, "over_the_lowest_form_eV": {"r²SCAN": 0.52}}, {"form": "C", "Li": {"height_A": -1.38, "neighbours_A": {"Cu": [2.16, 2.32, 2.32, 2.34, 2.39, 2.41, 2.57, 2.63]}, "next_atom_beyond_those_A": 2.82, "Voronoi_volume_A3": 11.4, "from_the_nearest_Cu_site_A": 0.41, "Bader_charge_e": 0.82}, "Cu_atom_farthest_off_a_site": {"height_A": -0.22, "neighbours_A": {"C": [2.05], "Li": [2.16], "Cu": [2.17, 2.29, 2.54], "Si": [2.22, 2.29, 2.37]}, "next_atom_beyond_those_A": 3.0, "Voronoi_volume_A3": 10.4, "from_the_nearest_Cu_site_A": 1.47}, "Li_to_that_A": 2.16, "host_atoms_well_off_their_sites": 1, "over_the_lowest_form_eV": {"r²SCAN": 0.64}}], "lowest_form_over_the_lowest_state_of_Li_here_eV": {"r²SCAN": 1.7, "PBEsol": 1.7, "RPBE": 1.5}, "main_hops": [{"hop": 1, "between_forms": ["one that isn't listed", "B"], "atoms_that_move_A": [["Li", 3.0], ["Cu", 1.46], ["Cu", 0.88]], "Li_at_the_top": {"height_A": -2.03, "neighbours_A": {"Cu": [2.01, 2.09, 2.15, 2.25, 2.26, 2.29, 2.42]}, "next_atom_beyond_those_A": 2.84, "Voronoi_volume_A3": 9.6, "Bader_charge_e": 0.8}, "top_over_the_lowest_form_eV": {"r²SCAN": 0.9}}, {"hop": 2, "between_forms": ["C", "B"], "atoms_that_move_A": [["Li", 2.06], ["Cu", 1.77], ["Cu", 1.56], ["Cu", 0.82]], "Li_at_the_top": {"height_A": -1.46, "neighbours_A": {"Cu": [2.06, 2.11, 2.14, 2.29, 2.36, 2.41, 2.56]}, "next_atom_beyond_those_A": 2.74, "Voronoi_volume_A3": 10.4, "Bader_charge_e": 0.81}, "top_over_its_two_ends_eV": {"r²SCAN": [0.31, 0.42]}, "top_over_the_lowest_form_eV": {"r²SCAN": 0.95}}, {"hop": 3, "between_forms": ["C", "one that isn't listed"], "atoms_that_move_A": [["Cu", 1.74], ["Li", 1.56]], "Li_at_the_top": {"height_A": -0.94, "neighbours_A": {"Cu": [2.06, 2.08, 2.12]}, "next_atom_beyond_those_A": 2.5, "Voronoi_volume_A3": 10.7, "Bader_charge_e": 0.82}, "top_over_the_lowest_form_eV": {"r²SCAN": 0.95}}], "lowest_route_along_[-101]": {"hops_in_a_repeat": 11, "repeat_A": {"[-101]": 2.53, "[1-21]": 8.76}, "highest_hop": 3, "migration_barrier_eV": {"r²SCAN": 0.95, "PBEsol": 0.98, "RPBE": 0.79}}, "lowest_route_along_[1-21]": {"hops_in_a_repeat": 11, "repeat_A": {"[-101]": 2.53, "[1-21]": 8.76}, "highest_hop": 3, "migration_barrier_eV": {"r²SCAN": 0.95, "PBEsol": 0.98, "RPBE": 0.79}}}], "result": {"in the perfect crystal": {"carried_in_r²SCAN_by": "Li in place of Cu, with one Cu vacancy", "activation_energy_eV": {"r²SCAN": 1.89, "PBEsol": 2.0, "RPBE": 1.63}}, "along [-101]": {"carried_in_r²SCAN_by": "Li in place of Cu, with one Cu vacancy", "activation_energy_eV": {"r²SCAN": 1.81, "PBEsol": 1.99, "RPBE": 1.54}}, "along [1-21]": {"carried_in_r²SCAN_by": "Li in place of Cu, with one Cu vacancy", "activation_energy_eV": {"r²SCAN": 1.81, "PBEsol": 1.99, "RPBE": 1.54}}, "segregation_energy_eV_negative_if_bound": {"r²SCAN": -0.32, "PBEsol": -0.26, "RPBE": -0.27}, "easiest_top_over_the_lowest_state_in_the_perfect_crystal_eV": {"r²SCAN": 1.48, "PBEsol": 1.73, "RPBE": 1.27}, "easiest_direction_less_the_perfect_crystal_eV": {"r²SCAN": -0.08, "PBEsol": 0.0, "RPBE": -0.09}, "agreement": "In r²SCAN and RPBE the activation energy is lower along the interface. In PBEsol the difference is within 0.05 eV of zero. They span 0.09 eV, or 100% of the largest.", "with_the_segregation_energy_counted": {"about": "That difference plus the segregation energy is the change in the activation energy of the flux of Li, while it's dilute and in equilibrium with the perfect crystal. A strongly bound one soon fills its sites, and then gains less.", "easiest_direction_less_the_perfect_crystal_eV": {"r²SCAN": -0.4, "PBEsol": -0.27, "RPBE": -0.36}, "agreement": "The methods agree on the sign. In r²SCAN, PBEsol and RPBE that flux has a lower activation energy along the interface. They span 0.13 eV, or 32% of the largest."}, "log10_rates": {"about": "The common logarithm of (kT/h) exp(−E/kT), per second, with that activation energy as E. The prefactor is assumed, and entropies and correlation are left out, so it may be off by a few powers of ten.", "at_100_C": {"easiest direction": {"r²SCAN": -11.6, "PBEsol": -14.0, "RPBE": -7.9, "spread": 6.1}, "perfect crystal": {"r²SCAN": -12.6, "PBEsol": -14.1, "RPBE": -9.1, "spread": 5.0}}, "at_400_C": {"easiest direction": {"r²SCAN": -0.4, "PBEsol": -1.8, "RPBE": 1.6, "spread": 3.4}, "perfect crystal": {"r²SCAN": -1.0, "PBEsol": -1.8, "RPBE": 0.9, "spread": 2.7}}}}, "structures": {"of": "Li in place of Cu, with one Cu vacancy, at the interface, relaxed in r²SCAN", "cell_A": [[8.8487, 2.1895, 0.0], [-6.3205, 6.5684, 0.0], [0.0, 0.0, 24.6907]], "interface_at_z_A": 12.35, "symbols": "Si Si Si Si Si Si Si Si Si C C C C C C C C C Cu Cu Cu Cu Cu Cu Cu Cu Cu Cu Cu Cu Cu Si Si Si Si Si Si Si Si Si C C C C C C C C C Si Si Si Si Si Si Si Si Si C C C C C C C C C Si Si Si Si Si Si Si Si Si C C C C C C C C C Cu Cu Cu Cu Cu Cu Cu Cu Cu Cu Cu Cu Cu Cu Cu Cu Cu Cu Cu Cu Cu Cu Cu Cu Cu Cu Cu Cu Cu Cu Cu Cu Cu Cu Cu Cu Cu Cu Cu Cu Cu Cu Cu Cu Cu Cu Cu Cu Cu Cu Cu Cu Cu Cu Cu Cu Cu Cu Cu Cu Cu Cu Cu Cu Cu Cu Cu Cu Cu Cu Cu Cu Cu Cu Cu Cu Li", "lowest_form_A": [[-2.1, 2.19, 21.06], [-6.31, 6.56, 21.04], [0.85, 2.91, 21.06], [-4.21, 4.38, 21.06], [-3.35, 7.3, 21.06], [3.8, 3.65, 21.06], [-1.25, 5.11, 21.08], [5.92, 1.46, 21.06], [1.69, 5.83, 21.06], [-0.83, 3.4, 21.69], [1.28, 1.2, 21.67], [2.11, 4.13, 21.62], [-2.94, 5.59, 21.69], [4.23, 1.94, 21.62], [5.06, 4.87, 21.62], [0.01, 6.33, 21.69], [7.19, 2.69, 21.67], [2.94, 7.06, 21.67], [5.03, 4.46, 23.58], [3.69, 6.58, 23.55], [-6.31, 6.56, 23.5], [-1.25, 2.24, 23.5], [-2.57, 4.43, 23.49], [-3.74, 6.54, 23.5], [1.32, 2.08, 23.55], [-0.01, 4.31, 23.49], [-1.18, 6.58, 23.49], [3.9, 2.17, 23.58], [2.48, 4.3, 23.58], [1.23, 6.54, 23.5], [6.4, 2.28, 23.55], [2.91, 0.7, 13.43], [-1.25, 5.06, 13.41], [-0.38, 8.03, 13.41], [0.85, 2.92, 13.46], [1.69, 5.84, 13.44], [-6.32, 6.57, 13.46], [3.8, 3.7, 13.46], [-4.18, 4.38, 13.45], [6.76, 4.36, 13.47], [4.2, 1.94, 14.0], [-0.01, 6.32, 14.06], [7.17, 2.66, 14.13], [2.11, 4.15, 14.12], [2.96, 7.05, 14.1], [1.26, 1.22, 14.12], [5.08, 4.87, 14.13], [-2.93, 5.59, 14.1], [-0.83, 3.38, 14.13], [-2.94, 5.59, 16.0], [-0.83, 3.4, 16.02], [0.0, 6.32, 15.98], [1.27, 1.21, 16.01], [2.12, 4.14, 16.01], [2.96, 7.05, 16.0], [4.22, 1.94, 15.96], [5.07, 4.86, 16.02], [7.17, 2.67, 16.01], [-1.68, 6.82, 16.61], [0.43, 4.62, 16.63], [1.27, 7.53, 16.62], [2.54, 2.43, 16.62], [3.38, 5.35, 16.64], [-4.62, 6.08, 16.62], [5.48, 3.15, 16.62], [-2.52, 3.89, 16.64], [-0.42, 1.69, 16.64], [-2.52, 3.89, 18.54], [-0.41, 1.7, 18.53], [0.43, 4.62, 18.53], [-4.62, 6.08, 18.52], [2.54, 2.43, 18.52], [3.38, 5.35, 18.53], [-1.67, 6.81, 18.52], [5.48, 3.16, 18.52], [1.27, 7.53, 18.52], [-1.26, 5.11, 19.16], [0.85, 2.91, 19.15], [1.69, 5.84, 19.15], [-3.36, 7.29, 19.15], [3.8, 3.64, 19.14], [-4.21, 4.38, 19.16], [-0.41, 8.02, 19.15], [-2.1, 2.19, 19.15], [-6.31, 6.56, 19.14], [6.32, 3.67, 0.91], [5.05, 5.87, 0.91], [-5.04, 5.86, 0.91], [-0.01, 1.46, 0.91], [-1.28, 3.65, 0.88], [-2.5, 5.86, 0.88], [2.56, 1.46, 0.92], [1.26, 3.62, 0.91], [0.02, 5.82, 0.88], [5.1, 1.46, 0.91], [3.8, 3.65, 0.92], [2.53, 5.82, 0.92], [1.29, 8.02, 0.91], [7.6, 2.92, 2.98], [-2.52, 2.93, 2.97], [-3.77, 5.13, 2.97], [1.28, 0.74, 2.98], [0.0, 2.92, 2.97], [-1.25, 5.11, 2.96], [-2.5, 7.3, 2.97], [2.54, 2.92, 2.98], [1.27, 5.1, 2.98], [0.02, 7.29, 2.97], [5.08, 2.92, 2.98], [3.8, 5.12, 2.98], [2.54, 7.3, 2.98], [-2.51, 4.39, 5.04], [-3.76, 6.58, 5.04], [1.28, 2.2, 5.03], [0.01, 4.38, 5.05], [-1.24, 6.57, 5.05], [3.82, 2.19, 5.04], [2.55, 4.38, 5.04], [1.28, 6.56, 5.05], [6.34, 2.19, 5.04], [5.07, 4.39, 5.04], [3.81, 6.58, 5.04], [-6.3, 6.58, 5.03], [-1.25, 2.2, 5.04], [-1.25, 3.66, 7.12], [-2.5, 5.84, 7.12], [2.56, 1.48, 7.09], [1.29, 3.65, 7.12], [0.03, 5.84, 7.14], [5.08, 1.47, 7.12], [3.82, 3.65, 7.12], [2.56, 5.83, 7.1], [1.28, 8.03, 7.09], [6.34, 3.67, 7.1], [5.07, 5.84, 7.11], [-5.03, 5.85, 7.08], [0.02, 1.48, 7.08], [0.02, 2.93, 9.17], [-1.24, 5.14, 9.23], [-2.49, 7.3, 9.16], [2.58, 2.91, 9.21], [1.3, 5.1, 9.2], [0.02, 7.31, 9.2], [5.1, 2.93, 9.19], [3.82, 5.09, 9.19], [2.56, 7.3, 9.13], [7.62, 2.94, 9.12], [-2.52, 2.95, 9.18], [-3.76, 5.13, 9.16], [1.3, 0.75, 9.12], [1.25, 2.22, 11.22], [-0.0, 4.41, 11.29], [2.56, 4.38, 11.36], [1.32, 6.56, 11.21], [6.44, 2.17, 11.22], [5.08, 4.37, 11.36], [3.87, 6.58, 11.21], [-6.28, 6.58, 11.13], [-1.29, 2.21, 11.21], [-2.47, 4.48, 11.3], [-3.78, 6.62, 11.18], [4.01, 2.02, 11.47]], "top_of_the_easiest_route_A": [[-2.1, 2.19, 21.06], [-6.31, 6.56, 21.04], [0.85, 2.91, 21.06], [-4.21, 4.38, 21.06], [-3.35, 7.3, 21.06], [3.8, 3.65, 21.06], [-1.25, 5.11, 21.08], [5.92, 1.46, 21.06], [1.69, 5.83, 21.06], [-0.83, 3.4, 21.69], [1.28, 1.2, 21.67], [2.11, 4.13, 21.62], [-2.94, 5.59, 21.69], [4.23, 1.94, 21.62], [5.06, 4.87, 21.62], [0.01, 6.33, 21.69], [7.19, 2.69, 21.67], [2.94, 7.06, 21.67], [5.03, 4.46, 23.58], [3.69, 6.58, 23.55], [-6.31, 6.56, 23.5], [-1.25, 2.24, 23.5], [-2.57, 4.43, 23.49], [-3.74, 6.54, 23.5], [1.32, 2.08, 23.55], [-0.01, 4.31, 23.49], [-1.18, 6.58, 23.49], [3.9, 2.17, 23.58], [2.48, 4.3, 23.58], [1.23, 6.54, 23.5], [6.4, 2.28, 23.55], [2.94, 0.72, 13.47], [-1.3, 5.11, 13.44], [-0.44, 7.99, 13.45], [0.85, 2.88, 13.45], [1.71, 5.8, 13.42], [-6.32, 6.55, 13.46], [3.8, 3.61, 13.46], [-4.2, 4.37, 13.47], [6.76, 4.36, 13.45], [4.22, 1.92, 14.13], [0.02, 6.29, 14.08], [7.16, 2.65, 14.1], [2.12, 4.1, 14.1], [2.95, 7.03, 14.1], [1.26, 1.19, 14.13], [5.07, 4.85, 14.1], [-2.96, 5.59, 14.14], [-0.84, 3.4, 14.09], [-2.95, 5.58, 16.02], [-0.84, 3.4, 15.99], [0.01, 6.31, 15.99], [1.26, 1.2, 16.01], [2.12, 4.11, 16.0], [2.95, 7.04, 16.0], [4.22, 1.93, 16.02], [5.06, 4.85, 16.01], [7.16, 2.66, 16.0], [-1.67, 6.79, 16.64], [0.43, 4.61, 16.62], [1.27, 7.53, 16.62], [2.53, 2.41, 16.64], [3.38, 5.34, 16.63], [-4.64, 6.07, 16.64], [5.48, 3.15, 16.63], [-2.52, 3.88, 16.63], [-0.42, 1.69, 16.62], [-2.52, 3.88, 18.53], [-0.42, 1.7, 18.52], [0.43, 4.61, 18.53], [-4.63, 6.07, 18.52], [2.54, 2.42, 18.53], [3.38, 5.34, 18.53], [-1.67, 6.8, 18.54], [5.48, 3.16, 18.53], [1.27, 7.53, 18.52], [-1.25, 5.1, 19.17], [0.85, 2.9, 19.15], [1.69, 5.83, 19.15], [-3.36, 7.28, 19.15], [3.8, 3.64, 19.15], [-4.21, 4.37, 19.15], [-0.41, 8.02, 19.15], [-2.1, 2.18, 19.15], [-6.32, 6.56, 19.14], [6.32, 3.68, 0.91], [5.05, 5.88, 0.9], [-5.04, 5.87, 0.9], [-0.01, 1.47, 0.9], [-1.28, 3.67, 0.88], [-2.5, 5.87, 0.88], [2.56, 1.48, 0.91], [1.26, 3.64, 0.9], [0.02, 5.83, 0.88], [5.1, 1.48, 0.91], [3.8, 3.66, 0.92], [2.53, 5.84, 0.91], [1.29, 8.03, 0.9], [7.6, 2.95, 2.97], [-2.52, 2.96, 2.97], [-3.77, 5.16, 2.96], [1.28, 0.77, 2.96], [0.01, 2.95, 2.96], [-1.24, 5.14, 2.95], [-2.5, 7.34, 2.96], [2.55, 2.95, 2.98], [1.28, 5.13, 2.96], [0.03, 7.32, 2.96], [5.08, 2.95, 2.98], [3.81, 5.15, 2.98], [2.55, 7.33, 2.97], [-2.5, 4.44, 5.03], [-3.76, 6.63, 5.02], [1.28, 2.23, 5.02], [0.02, 4.43, 5.03], [-1.24, 6.63, 5.02], [3.82, 2.24, 5.04], [2.56, 4.42, 5.03], [1.3, 6.61, 5.03], [6.35, 2.24, 5.04], [5.08, 4.43, 5.04], [3.83, 6.62, 5.03], [-6.3, 6.61, 5.03], [-1.25, 2.24, 5.03], [-1.24, 3.72, 7.11], [-2.49, 5.93, 7.08], [2.57, 1.53, 7.09], [1.29, 3.69, 7.06], [0.02, 5.92, 7.06], [5.11, 1.54, 7.12], [3.83, 3.72, 7.13], [2.58, 5.89, 7.08], [1.3, 8.07, 7.1], [6.35, 3.72, 7.11], [5.09, 5.9, 7.12], [-5.02, 5.9, 7.08], [0.02, 1.52, 7.07], [0.02, 2.98, 9.14], [-1.22, 5.22, 9.16], [-2.44, 7.43, 9.16], [2.55, 3.02, 9.2], [1.26, 5.15, 9.02], [0.08, 7.36, 9.21], [5.1, 3.03, 9.2], [3.81, 5.19, 9.24], [2.58, 7.32, 9.17], [7.62, 2.98, 9.12], [-2.5, 3.02, 9.2], [-3.71, 5.24, 9.12], [1.31, 0.81, 9.12], [1.27, 2.3, 11.21], [-1.17, 6.7, 11.31], [3.82, 2.43, 11.32], [2.16, 5.61, 11.15], [6.35, 2.26, 11.24], [5.09, 4.56, 11.42], [4.1, 6.85, 11.21], [-6.28, 6.61, 11.13], [-1.25, 2.22, 11.2], [-2.35, 4.54, 11.27], [-3.68, 6.82, 11.18], [0.1, 4.45, 11.25]]}, "run_times": ["search for forms and paths on the learned potential PET-MAD, 23 runs (107 to 164 atoms): 2 to 2,441 s each on 8 vCPUs (AMD EPYC, Intel Xeon).", "search for forms and paths on the learned potential PET-MAD, 2 runs (162 to 164 atoms): 1,625 to 9,629 s each on 16 vCPUs (AMD EPYC, Intel Xeon).", "force constants on the learned potential PET-MAD, from which DFT's optimiser starts, 18 runs (162 to 164 atoms): 70 to 227 s each on 8 vCPUs (AMD EPYC, Intel Xeon).", "r²SCAN relaxations of forms, paths and saddles in the DFT code, 27 runs (162 to 164 atoms): 10 to 125 s each on one H100.", "r²SCAN single point, with a search for lower electronic states, in the DFT code, 26 runs (107 to 164 atoms): 32 to 73 s each on one H100.", "PBEsol stresses of the perfect crystal, for its lattice, in the DFT code (1 atoms): 4 s on 16 vCPUs (AMD EPYC).", "PBEsol single point, with a search for lower electronic states, in the DFT code, 8 runs (162 to 164 atoms): 24 to 34 s each on one H100.", "RPBE stresses of the perfect crystal, for its lattice, in the DFT code (1 atoms): 5 s on 16 vCPUs (AMD EPYC).", "RPBE single point, with a search for lower electronic states, in the DFT code, 8 runs (162 to 164 atoms): 25 to 30 s each on one H100.", "r²SCAN single point, with a search for lower electronic states, in the DFT code (163 atoms): 45 s on one H200.", "PBEsol single point, with a search for lower electronic states, in the DFT code (163 atoms): 28 s on one H200.", "RPBE single point, with a search for lower electronic states, in the DFT code (163 atoms): 33 s on one H200.", "r²SCAN relaxations of forms, paths and saddles in the DFT code, 10 runs (107 to 108 atoms): 175 to 416 s each on 8 vCPUs (AMD EPYC 9755).", "PBEsol single point, with a search for lower electronic states, in the DFT code, 5 runs (107 to 108 atoms): 364 to 828 s each on 8 vCPUs (AMD EPYC, AMD EPYC 9755).", "RPBE single point, with a search for lower electronic states, in the DFT code, 5 runs (107 to 108 atoms): 389 to 843 s each on 8 vCPUs (AMD EPYC, AMD EPYC 9755).", "r²SCAN single point, with a search for lower electronic states, in the DFT code (108 atoms): 371 s on 16 vCPUs (AMD EPYC)."]}